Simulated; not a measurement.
{"formula": "PdAuZn4", "space_group": "C2/m", "property": "orbital make-up of the electronic states", "method": {"name": "r²SCAN, with Löwdin's projections of the states", "program": "our DFT code", "known_error": "In our tests on 61 crystals, our DFT code and VASP agreed within 0.05 eV on a centre and 1 point on a share nine times in ten, but another choice of orbitals often changes a share by 10 to 60% of itself, and typically moves a centre by 0.1 eV, or by 0.3 for an early metal's d and 0.7 for a metal's p."}, "notes": ["Our DFT code projects the states on free atoms' orbitals, made orthogonal by Löwdin's method, and our own script averages over energy, so counts and shares are approximate.", "A shell's centre is the mean energy of the middle 80% of its filled states, over all its element's atoms, and its marks are the means around their 10% and 90% points. Its count includes its share of the bonds, so a formally empty shell has one too.", "In our tests against measurement (in arXiv:1505.05245 and arXiv:2007.11150), r²SCAN put the d states of Zn and Cd 1.6 to 3.2 eV too high.", "Energies are from the Fermi level, and states are counted down to −12 eV, or −17 for Zn 3d. A shell may have gaps between its marks, so its centre is a mean and needn't be a level. Weight in a distant band can pull a mark far out, and the centre too.", "Densities of states are of both spins, and are converged to about 5%, except beside narrow peaks and in dips. Those at the Fermi level are averaged over about 0.1 eV, so beside a steep edge they take in its tail.", "These states are calculated without spin–orbit coupling, which would split Au 5d."], "caution": "Some of these results are doubtful; see the notes after them.", "structure": {"cell": {"a": 8.988, "b": 3.426, "c": 6.003, "beta": 109.48}, "sites": [["Pd", "2a", 0, 0, 0], ["Au", "2c", 0, 0, 0.5], ["Zn", "4i", 0.3318, 0, 0.6765], ["Zn", "4i", 0.3328, 0, 0.1569]], "relaxed_in": "r²SCAN", "starting_structure": "a calculated one from the Alexandria database"}, "values": {"filled_shells": {"Pd 4d": {"electrons_per_atom": 9.6, "centre_eV": -3.35, "lower_mark_eV": -5.6, "upper_mark_eV": -2.0}, "Au 5d": {"electrons_per_atom": 9.8, "centre_eV": -5.25, "lower_mark_eV": -7.2, "upper_mark_eV": -3.6}, "Zn 3d": {"electrons_per_atom": 10.0, "centre_eV": -7.77, "lower_mark_eV": -8.3, "upper_mark_eV": -7.0}}, "states_at_the_fermi_level_per_eV_per_atom": 0.25, "mean_states_per_eV_per_atom_in_ranges_from_the_fermi_level": {"−1.5 to 0 eV": 0.31, "−0.3 to 0 eV": 0.27, "0 to 0.3 eV": 0.25, "0 to 1.5 eV": 0.23}, "shares_at_the_fermi_level_percent": {"Pd 4d": 10, "Au 5d": 4, "Zn 3d": 2, "the rest": 85}, "states_at_the_fermi_level_per_eV_per_atom_of_its_element": {"Pd 4d": 0.15, "Au 5d": 0.054, "Zn 3d": 0.006}}, "ground_state": {"method": "r²SCAN", "program": "our DFT code", "energy_above_hull_meV_per_atom": 31, "magnetic_order": "none"}, "notes_on_the_results": {"notes": ["Within 1.5 eV of the Fermi level the density of states, per eV and atom and averaged over about 0.1 eV, is highest (0.38) at −1.00 eV. Within 1.5 eV of the Fermi level it is lowest (0.20) at the upper end of that range.", "The rest of the states lies in shells that aren't named, such as most elements' outer s, or in no orbital, as between the atoms. At the Fermi level it is so large that the named shells are a poor description. Most metals' empty p shells aren't projected on, so their neighbours' counts and shares take in part of that weight."]}, "run_times": {"this_property": ["Our DFT code, r²SCAN single point with density of states (6 atoms, 847 k-points, 5,292-point k-mesh for the density of states): 30 s on 16 vCPUs (AMD EPYC)."]}}